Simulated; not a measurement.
{"formula": "Y4C2Te", "space_group": "Cmcm", "property": "orbital make-up of the electronic states", "method": {"name": "r²SCAN, with Löwdin's projections of the states", "program": "our DFT code", "known_error": "In our tests on 61 crystals, our DFT code and VASP agreed within 0.05 eV on a centre and 1 point on a share nine times in ten, but another choice of orbitals often changes a share by 10 to 60% of itself, and typically moves a centre by 0.1 eV, or by 0.3 for an early metal's d and 0.7 for a metal's p."}, "notes": ["Our DFT code projects the states on free atoms' orbitals, made orthogonal by Löwdin's method, and our own script averages over energy, so counts and shares are approximate.", "A shell's centre is the mean energy of the middle 80% of its filled states, over all its element's atoms, and its marks are the means around their 10% and 90% points. Its count includes its share of the bonds, so a formally empty shell has one too.", "Energies are from the Fermi level, and states are counted down to −17 eV. A shell may have gaps between its marks, so its centre is a mean and needn't be a level. Weight in a distant band can pull a mark far out, and the centre too.", "Densities of states are of both spins, and are converged to about 5%, except beside narrow peaks and in dips. Those at the Fermi level are averaged over about 0.1 eV, so beside a steep edge they take in its tail.", "The rest of the states lies in shells that aren't named, such as most elements' outer s, or in no orbital, as between the atoms. Most metals' empty p shells aren't projected on, so their neighbours' counts and shares take in part of that weight.", "The d shell of Y is wide enough to take in part of the neighbours' states, so its weight in the filled states and at the Fermi level can be too high.", "These states are calculated without spin–orbit coupling, which would split Te 5p.", "The remaining notes are on the crystal's structure and ground state.", "r²SCAN can give a metal moments that are too large, or that the real one lacks, and can choose the wrong order."], "values": {"filled_shells": {"Y 4d": {"electrons_per_atom": 2.0, "centre_eV": null, "lower_mark_eV": null, "upper_mark_eV": -0.5}, "C 2p": {"electrons_per_atom": 3.4, "centre_eV": -1.88, "lower_mark_eV": -2.8, "upper_mark_eV": -1.2}, "Te 5s": {"electrons_per_atom": 1.6, "centre_eV": -12.73, "lower_mark_eV": -13.0, "upper_mark_eV": -11.8}, "Te 5p": {"electrons_per_atom": 4.5, "centre_eV": -4.43, "lower_mark_eV": null, "upper_mark_eV": -2.6}}, "states_at_the_fermi_level_per_eV_per_atom": 0.35, "mean_states_per_eV_per_atom_in_ranges_from_the_fermi_level": {"−1.5 to 0 eV": 0.45, "−0.3 to 0 eV": 0.37, "0 to 0.3 eV": 0.37, "0 to 1.5 eV": 0.49}, "shares_at_the_fermi_level_percent": {"Y 4d": 86, "C 2p": 6, "Te 5p": 1, "the rest": 7}, "states_at_the_fermi_level_per_eV_per_atom_of_its_element": {"Y 4d": 0.53, "C 2p": 0.078, "Te 5s": 0.006, "Te 5p": 0.02}}, "structure": {"cell": {"a": 3.814, "b": 12.4, "c": 12.799}, "sites": [["Y", "4a", 0, 0, 0], ["Y", "4c", 0, 0.4185, 0.25], ["Y", "8f", 0, 0.257, 0.6023], ["C", "8f", 0, 0.3641, 0.0604], ["Te", "4c", 0, 0.109, 0.25]], "relaxed_in": "r²SCAN", "starting_structure": "a calculated one from the Alexandria database"}, "ground_state": {"method": "r²SCAN", "program": "our DFT code", "energy_above_hull_meV_per_atom": 26, "magnetic_order": "antiferromagnetic"}, "notes_on_the_results": {"notes": ["Part of Y 4d lies far down, among the s bands, which pull its lower mark down to −8.1 eV, and can pull its centre too, which comes out at −2.58 eV, so neither is given as a value.", "Part of Te 5p lies far down, among the s bands, which pull its lower mark down to −5.4 eV, so that isn't given as a value.", "Within 1.5 eV of the Fermi level the density of states, per eV and atom and averaged over about 0.1 eV, is highest (1.50) at the lower end of that range. Within 1.5 eV of the Fermi level it is lowest (0.048) at −0.50 eV."]}, "run_times": {"this_property": ["Our DFT code, r²SCAN single point with density of states (28 atoms, 81 k-points, 612-point k-mesh for the density of states, spin-polarised): 5.2 min on 16 vCPUs (AMD EPYC)."]}}